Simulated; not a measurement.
{"formula": "RbCuF3", "space_group": "I4/mcm", "property": "phonon spectrum", "method": {"name": "harmonic phonons by finite displacements in r²SCAN", "program": "The DFT code for the forces and phonopy 4.13 for the interpolation, with our own scripts for the force constants and sums", "known_error": "In our tests of r²SCAN on magnetic insulators, mostly with a U, the highest optical frequency at Γ, without any longitudinal shift, was typically 1% from the measured one and at worst 35% (17 crystals), and the entropy, which lacks the spins' part, up to 22% too low (4)."}, "notes": ["The force constants are from frozen waves at 4 distinct wavevectors, on a superlattice that is at least 11 Å across.", "The LO–TO splitting is from Born charges and ε∞ found by perturbation theory with PBEsol+U, on the crystal as relaxed in PBEsol+U, with a U of 7 eV on Cu, so the longitudinal modes and the highest frequency are less sure than the rest.", "The optical frequencies at Γ are without the shift of the longitudinal modes.", "The sums over the modes are given whether or not the crystal survives to each temperature, and leave out anharmonicity, thermal expansion and the spins' part.", "An instability between the calculated wavevectors could be missed, as could a weak one to a uniform strain.", "The Debye temperature is that of a Debye spectrum with the same mean frequency, and can lie far from the usual one, which rests on the sound waves.", "The dispersion's lines are in the reciprocal axes of the conventional cell, and run from Γ up to the wave that doubles the primitive cell. A point with * is interpolated, which is least sure for the lowest branches, and can make a real mode imaginary. At ζ = 0 the longitudinal modes have their shift for that direction.", "Wavevectors q are in the reciprocal axes of the conventional cell.", "The remaining notes are on the crystal's structure and ground state.", "r²SCAN can choose the wrong magnetic order, or give one to a crystal that really has none."], "caution": "The crystal's structure or ground state is in some doubt; see the notes after the results.", "values": {"has_imaginary_modes": false, "highest_frequency_cm-1": 537, "optical_frequencies_at_gamma_cm-1": [92, 92, 104, 114, 114, 115, 115, 116, 134, 140, 140, 200, 200, 200, 211, 241, 241, 247, 252, 252, 286, 286, 363, 453, 482, 488, 488], "highest_longitudinal_frequency_at_gamma_cm-1": 537, "frequencies_at_zone_boundary_cm-1": {"q = (1/2, 0, 1/2)": [71, 71, 74, 74, 96, 96, 118, 118, 125, 125, 144, 144, 161, 161, 179, 179, 218, 218, 227, 227, 250, 250, 277, 277, 366, 366, 446, 446, 511, 511], "q = (0, 0, 1)": [74, 74, 86, 86, 90, 110, 112, 112, 121, 139, 139, 139, 148, 148, 206, 220, 220, 230, 230, 233, 233, 238, 240, 330, 341, 428, 440, 450, 489, 489], "q = (1/2, 1/2, 0)": [79, 80, 83, 87, 89, 91, 98, 108, 114, 118, 134, 148, 149, 178, 179, 203, 208, 216, 232, 236, 243, 269, 270, 296, 305, 415, 451, 461, 488, 496]}, "dispersion_cm-1": {"(ζ, 0, 0)": {"ζ = 0": [0, 0, 0, 92, 92, 104, 114, 115, 115, 116, 124, 134, 140, 154, 200, 200, 210, 211, 241, 247, 252, 252, 282, 286, 286, 363, 453, 482, 488, 537], "ζ = 1/2*": [49, 69, 88, 92, 92, 98, 100, 107, 128, 130, 130, 133, 142, 172, 182, 204, 215, 215, 229, 239, 248, 249, 268, 304, 322, 405, 439, 451, 501, 511], "ζ = 1": [74, 74, 86, 86, 90, 110, 112, 112, 121, 139, 139, 139, 148, 148, 206, 220, 220, 230, 230, 233, 233, 238, 240, 330, 341, 428, 440, 450, 489, 489]}, "(ζ, ζ, 0)": {"ζ = 0": [0, 0, 0, 92, 92, 104, 114, 115, 115, 116, 124, 134, 140, 154, 200, 200, 210, 211, 241, 247, 252, 252, 282, 286, 286, 363, 453, 482, 488, 537], "ζ = 1/4*": [45, 51, 71, 90, 91, 93, 108, 109, 114, 121, 132, 137, 143, 163, 189, 202, 208, 215, 239, 241, 246, 261, 274, 292, 299, 389, 452, 470, 488, 520], "ζ = 1/2": [79, 80, 83, 87, 89, 91, 98, 108, 114, 118, 134, 148, 149, 178, 179, 203, 208, 216, 232, 236, 243, 269, 270, 296, 305, 415, 451, 461, 488, 496]}, "(0, 0, ζ)": {"ζ = 0": [0, 0, 0, 92, 92, 104, 114, 114, 115, 115, 125, 134, 140, 140, 200, 200, 200, 211, 241, 241, 252, 252, 286, 286, 290, 363, 482, 488, 488, 522], "ζ = 1/2*": [52, 52, 87, 87, 92, 98, 114, 114, 123, 123, 136, 152, 152, 164, 166, 207, 207, 225, 231, 231, 249, 249, 250, 301, 357, 359, 479, 482, 489, 489], "ζ = 1": [74, 74, 86, 86, 90, 110, 112, 112, 121, 139, 139, 139, 148, 148, 206, 220, 220, 230, 230, 233, 233, 238, 240, 330, 341, 428, 440, 450, 489, 489]}}, "density_of_states": {"bin_width_cm-1": 40, "percent_of_modes": [1, 7, 20, 17, 8, 15, 10, 4, 3, 3, 2, 6, 6, 0]}, "mean_frequency_cm-1": 217, "mean_frequency_by_element_cm-1": {"Rb": 97, "Cu": 211, "F": 259}, "debye_temperature_of_the_mean_frequency_K": 417, "widest_gap_cm-1": 0, "zero_point_energy_meV_per_atom": 40.4, "vibrational_free_energy_meV_per_atom": {"50 K": 40, "100 K": 37, "200 K": 21, "298 K": -5, "600 K": -126, "1000 K": -345}, "vibrational_entropy_J_per_K_mol_atoms": {"50 K": 2.8, "100 K": 9.5, "200 K": 21.2, "298 K": 29.7, "600 K": 46.0, "1000 K": 58.5}, "isochoric_heat_capacity_J_per_K_mol_atoms": {"50 K": 6.1, "100 K": 13.4, "200 K": 19.9, "298 K": 22.3, "600 K": 24.2, "1000 K": 24.7}, "isochoric_specific_heat_at_298_K_J_per_g_K": 0.541, "mean_on_site_force_constant_N_per_m": {"Rb": 52, "Cu": 236, "F": 92}, "rms_displacement_along_one_axis_at_298_K_Å": {"Rb": 0.111, "Cu": 0.092, "F": 0.117}, "rms_displacement_along_one_axis_at_0_K_Å": {"Rb": 0.047, "Cu": 0.043, "F": 0.066}, "rms_displacement_by_axis_at_298_K_Å": {"Rb": {"c": 0.106, "perpendicular to c": 0.114}, "Cu": {"c": 0.074, "perpendicular to c": 0.1}, "F": {"c": 0.108, "perpendicular to c": 0.122}}}, "structure": {"cell": {"a": 6.012, "c": 7.861}, "sites": [["Rb", "4a", 0, 0, 0.25], ["Cu", "4d", 0, 0.5, 0], ["F", "4b", 0, 0.5, 0.25], ["F", "8h", 0.2206, 0.7206, 0]], "relaxed_in": "r²SCAN", "starting_structure": "a calculated one from the Materials Project"}, "ground_state": {"method": "r²SCAN", "program": "dft", "energy_above_hull_meV_per_atom": 0, "magnetic_order": "antiferromagnetic"}, "notes_on_the_results": {"notes": ["The zone's boundary is listed only where a wave doubles the cell. The softest mode there has 61% of its kinetic energy on Rb, 21% on Cu and 18% on F, and moves the atoms mostly perpendicular to c. Rb moves furthest.", "The spectrum has no gap wider than 6 cm⁻¹.", "The forces are those of its calculated antiferromagnetic order at 0 K.", "The remaining notes are on the crystal's structure and ground state.", "Without a U, the gap in r²SCAN of a compound with moments on an open d shell can be several times too narrow."]}, "run_times": {"this_property": ["r²SCAN single point (20 atoms, 108 k-points, spin-polarised): 38 s on 4 vCPUs (AMD EPYC).", "r²SCAN single point, 25 runs (spin-polarised): from 19 s (20 atoms, 108 k-points) to 51 s (40 atoms, 54 k-points) on 16 vCPUs (AMD EPYC), summing to 14 min.", "PBEsol+U single point, 5 runs (20 atoms, spin-polarised): from 10 s (36 k-points) to 25 s (150 k-points) on 4 vCPUs (AMD EPYC), summing to 65 s.", "PBEsol+U search for the lowest filling of the orbitals, 2 runs (20 atoms, 8 k-points, spin-polarised, light settings): 8 to 20 s each on 4 vCPUs (AMD EPYC).", "PBEsol+U relaxation (20 atoms, 36 k-points, spin-polarised, 5 steps): 17 s on 4 vCPUs (AMD EPYC).", "PBEsol+U single point with band energies, 2 runs (20 atoms, 150 k-points, spin-polarised): 14 s (bands at 44 k-points) and 15 s (bands at 22 k-points) on 16 vCPUs (AMD EPYC).", "PBEsol+U single point with band energies (20 atoms, 150 k-points, bands at 9 k-points, spin-polarised): 21 s on 4 vCPUs (AMD EPYC).", "PBEsol+U DFPT permittivity and Born charges with their ground state (20 atoms, 64 k-points, further k-points of its own for the field's response, spin-polarised): 34 s on 16 vCPUs (AMD EPYC).", "phonopy, phonon spectrum and thermal properties from given force constants (10 atoms): 4 s on 4 vCPUs (AMD EPYC).", "phonopy, phonon density of states from given force constants (10 atoms): 3 s on 4 vCPUs (AMD EPYC).", "phonopy, phonon dispersion from given force constants (10 atoms): 2 s on 4 vCPUs (AMD EPYC).", "Together these used 4.3 vCPU-hours."]}}